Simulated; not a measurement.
{"formula": "K3AuS13", "space_group": "P2/c", "property": "relaxed structure and formation energy", "method": {"name": "r²SCAN+rVV10", "program": "dft"}, "notes": ["A learned potential took the relaxation's first steps, and DFT finished it. No distortion of lower symmetry was looked for, except any that an order of spins or orbitals brings, so the crystal may be unstable against one.", "The values with spin–orbit coupling rest on a further run, with no atom moved. All the others leave it out.", "The hull is built from a list of measured and predicted phases of these elements, in the same method. Most of those were relaxed by a learned potential and then loosely by DFT, which in a few left the potential's cell as it was.", "In our tests the cohesive energies of 22 transition metals missed by 0.4 eV per atom on average, and a compound carries its elements' errors in proportion.", "A label such as K1 counts that element's sites, in the structure's order.", "The formation energy is relative to bcc K, fcc Au and orthorhombic S₈.", "Our list of phases has no other structure of this formula, so none was compared."], "caution": "Some of these results are doubtful; see the notes after them.", "structure": {"cell": {"a": 14.253, "b": 4.684, "c": 12.843, "beta": 93.72}, "sites": [["K", "2e", 0, 0.3114, 0.25], ["K", "4g", 0.2872, 0.278, 0.1755], ["Au", "2b", 0.5, 0.5, 0], ["S", "2f", 0.5, 0.8821, 0.25], ["S", "4g", 0.0812, 0.1899, 0.5818], ["S", "4g", 0.1489, 0.2113, 0.7281], ["S", "4g", 0.1536, 0.4174, 0.4752], ["S", "4g", 0.2653, 0.1583, 0.4318], ["S", "4g", 0.3732, 0.2047, 0.5435], ["S", "4g", 0.4187, 0.3667, 0.8389]], "relaxed_in": "r²SCAN+rVV10", "before_relaxation": {"source": "a guess, made by putting other elements into another crystal's structure, and relaxing or resizing it with learned potentials", "space_group": "P2/c", "cell": {"a": 14.515, "b": 4.798, "c": 13.237, "beta": 93.49}, "sites": [["K", "2e", 0, 0.292, 0.25], ["K", "4g", 0.2911, 0.2697, 0.1808], ["Au", "2b", 0.5, 0.5, 0], ["S", "2f", 0.5, 0.8592, 0.25], ["S", "4g", 0.0857, 0.2082, 0.584], ["S", "4g", 0.1492, 0.2238, 0.7266], ["S", "4g", 0.1605, 0.4249, 0.4802], ["S", "4g", 0.2696, 0.1764, 0.4366], ["S", "4g", 0.3772, 0.2058, 0.5431], ["S", "4g", 0.4212, 0.3777, 0.8394]]}}, "values": {"formation_energy_eV_per_atom": -0.477, "energy_above_hull_meV_per_atom": 0, "cohesive_energy_eV_per_atom": 3.22, "band_gap_eV": 0.93, "gap_is_direct": false, "least_direct_gap_eV": 0.98, "density_g_per_cm3": 2.84, "volume_Å3_per_atom": 25.16, "magnetic_order": "none", "formation_energy_with_spin_orbit_eV_per_atom": -0.479, "band_gap_with_spin_orbit_eV": 0.95, "least_direct_gap_with_spin_orbit_eV": 1.0, "dimensions_of_bonding": 3, "is_polar": false, "nearest_neighbours_Å": {"S–S": 2.04, "Au–S": 2.37, "K–S": 3.11}, "neighbours": {"K1 and K2": "10 S at 3.11 to 3.80 Å [more S from 3.98 Å]", "Au": "4 S (2 at 2.37 and 2 at 2.39 Å) [AuS₄ square]", "S1, S2 and S4": "2 S at 2.04 to 2.11 Å (107 to 111° apart) and 2 K at 3.41 to 3.63 Å", "S3": "1 S at 2.06 Å and 4 K at 3.11 to 3.26 Å", "S5": "2 S at 2.05 and 2.11 Å (107° apart) and 1 K at 3.37 Å", "S6": "1 S at 2.05 Å, 1 Au at 2.37 Å (S–S–Au 117°) and 2 K at 3.12 and 3.24 Å", "S7": "1 S at 2.04 Å, 1 Au at 2.39 Å (S–S–Au 112°) and 1 K at 3.19 Å"}, "lowest_mixture_of_other_formulas": [{"formula": "K2S5", "space_group": "P2_12_12_1", "share_of_atoms": 0.412, "formation_energy_eV_per_atom": -0.723, "structure_is_from": "the Materials Project"}, {"formula": "KAuS5", "space_group": "Ibam", "share_of_atoms": 0.412, "formation_energy_eV_per_atom": -0.402, "structure_is_from": "the Materials Project"}, {"formula": "S", "share_of_atoms": 0.176}], "energy_above_that_mixture_meV_per_atom": -14}, "notes_on_the_results": {"notes": ["The relaxed crystal is itself among the listed phases, one built by analogy with a form of K₃AuSe₁₃.", "No moments survive from a start with parallel spins.", "The band gap is indirect, from a point near k = (0, 0.13, 0) to the zone-boundary point k = (0.5, 0.5, 0). The least direct gap lies at a point near k = (0.48, 0.26, 0). Here k is in the reciprocal axes of the conventional cell.", "At its size, the gap in r²SCAN+rVV10 is typically 20 to 40% too narrow, by our tests, and can be under half the real one."], "on_the_method": {"known_error": "On compounds with a large volume per atom in our tests, it missed measured formation enthalpies by 0.06 eV per atom and volumes by 1.7% on average. Its competing phases and elements may have used any of our builds. Put on one zero, their energies agreed within 0.13 meV per atom in nine of ten, but about one magnetic run in fifty ended in another state."}}, "run_times": {"relaxation_and_ground_state": ["The learned potential PET-MAD, first guess at the structure, which DFT may not use (34 atoms): 15 s on 4 vCPUs (Intel Xeon).", "r²SCAN+rVV10 single point, 4 runs (34 atoms): from 19 s (12 k-points, spin-polarised) to 53 s (48 k-points) on 16 vCPUs (Intel Xeon), summing to 1.8 min.", "r²SCAN+rVV10 relaxation (34 atoms, 24 k-points, 9 steps): 54 s on 16 vCPUs (Intel Xeon).", "r²SCAN+rVV10 single point with band energies, 3 runs (34 atoms, 30 k-points): from 12 s (bands at 25 k-points) to 39 s (bands at 82 k-points) on 16 vCPUs, summing to 78 s.", "r²SCAN+rVV10+SOC single point with band energies (34 atoms, 18 k-points, bands at 17 k-points): 25 s on 16 vCPUs (AMD EPYC).", "Together these used 72 vCPU-minutes."]}}